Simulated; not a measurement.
{"material": "amorphous SiO₂/largely crystalline HfO₂ with an oxide layer of Pr, at 10.9×10¹⁴ cations/cm²", "family": "thinner and thicker dipole layers between amorphous silica and largely crystalline hafnia", "design": {"dopant": "Pr", "codopant": null, "share": 50, "cations": 12}, "added_cations_1e14_per_cm2": {"Pr": 10.88}, "method": "Learned potentials made this structure. NEP89 quenched the two films, and PET-MAD relaxed them, and then, with every mass set to 25 u, melted the middle of the stack at 5000 K, held it at 3200 K for 4.5 ps, cooled it to 1400 K in 9 ps and then to 100 K, and relaxed it. r²SCAN in our DFT code at 500 eV (PAW, Γ point, dipole correction) then relaxed it for up to 12 steps, towards 0.12 eV/Å. Atoms tagged 0 stayed where the potentials put them, and those tagged 2 moved as one body. The undoped stacks' and crystalline oxides' values were calculated beforehand in our DFT code, with the same PAW files. A threshold shift is the vacuum step of a blank, which is the same stack with a layer of HfO₂, less this stack's. The learned potential is poor for open 4f shells, so it melted La in place of Pr, and only the DFT relaxation tells the two apart. There Pr is trivalent, with its 4f electrons held in the core, so their levels are left out of the gap. The blank's layer has as many cations as this one. What HSE06 adds to the blank is taken from a blank with eight. No cell was tested for whether bonds still join the silica to the hafnia.", "check_against_measurements": "At this dose the method failed its check. With La, Al and Y, mean shifts from the blank were 0.37 V off, where predicting no shift gives 0.29, though the three came out in the measured order. From the stack with no layer, which wasn't the check's zero, they were 0.20 V off. The measured values were interpolated or scaled from other doses, and the other elements and quantities are unchecked at this one. No measured shift was compared for Pr.", "limits": "There is no silicon channel, gate metal or fixed charge, and the layer was put at the interface by hand. The potentials have no explicit long-range electrostatics. PET-MAD's energies favour large dipoles more than r²SCAN's do, so it probably exaggerates differences between layers. The slab's free faces can set its gap. The melt's height is fixed by an assumed volume for each oxide, which the added thickness mostly repeats.", "note": "This is one small glass. Its step scatters from glass to glass by 0.6 to 1.2 V, depending on the layer, so only the mean of many is a prediction. A state's shares are as our DFT code divides it among the atoms, and another division would give other shares.", "caution": "Some of these results are doubtful; see the notes after them.", "zero_of_the_shifts": "The blank only adds HfO₂ to HfO₂, which should shift nothing, yet its vacuum step lies 0.41 ± 0.05 V from that of the stack with no layer, for an unknown cause. So the zero of these shifts is unsure by about that much, and those from the blank were mostly more negative than the measured ones.", "threshold_shift_of_all_cells_V": {"mean": -0.858, "standard_error": 0.08, "cells": 127, "mean_from_the_stack_with_no_layer": -0.445}, "r2SCAN": {"vacuum_step_hafnia_less_silica_eV": -2.242, "slab_gap_eV": 3.383, "highest_filled_state_shares": {"O": 0.95, "Si": 0.04, "Hf": 0.0, "Pr": 0.01}, "lowest_empty_state_shares": {"O": 0.39, "Si": 0.0, "Hf": 0.61, "Pr": 0.0}, "threshold_shift_V": 0.464, "largest_force_left_eV_per_angstrom": 0.08, "dopants": {"Pr": {"effective_coordination_number": 5.48, "oxygen_bond_angstrom": 2.407, "share_of_its_oxygens_on_Si": 0.58, "share_of_its_oxygens_on_Hf": 0.37}}, "Si_O_Si_bridges": 38, "oxygens_on_one_Si": 20, "O_O_bonds": 0}, "structure_from_the_learned_potentials": {"cell_angstrom": [10.5, 10.5, 31.0], "elements": "O O O Si O O Si Si O O O O O O Si O O Si Si O O O Si O O Si Si Si Si O O O Si Si O O O O O O O O O Si O Si O O O O O O Si Si Si O Si O Si O Si O O Si O Si Si O O O O O O O Hf O O O Hf O O O Hf O O O O Hf Hf Hf O Hf Hf Hf O Hf Hf O Hf O Hf Hf O O O Hf Hf O O O O O Hf O O O Hf O O O Hf Hf O Hf O Hf Hf O O O O O O O O O Hf O O O O O O O O O Pr O Pr O O Pr O Pr Pr O Pr O O Pr O Pr Pr O Pr Pr O O O Pr O O O O", "tags": "001010111011001110000110000011110101011110001100110011000111111100001100212122211211121222112121112111212212211112122212222121111112221122221212111111111111111111111111111111", "positions_angstrom": [[1.993, 1.491, 8.944], [4.124, 2.274, 7.547], [2.57, 5.502, 14.191], [9.264, 4.665, 6.023], [8.648, 9.002, 10.181], [5.684, 2.677, 5.516], [4.703, 9.783, 9.636], [2.916, 5.186, 10.126], [8.257, 1.021, 10.439], [8.797, 4.752, 7.577], [7.754, 8.089, 12.36], [0.594, 8.042, 10.263], [2.145, 7.383, 8.007], [10.11, 0.345, 8.699], [5.876, 5.538, 10.164], [7.902, 0.687, 13.112], [3.298, 3.631, 9.805], [0.971, 0.713, 7.937], [4.201, 2.12, 5.941], [4.209, 0.537, 5.579], [8.827, 8.846, 6.032], [2.946, 10.069, 12.41], [8.672, 10.405, 9.31], [0.707, 1.694, 6.654], [6.186, 9.282, 6.012], [2.077, 8.446, 6.774], [9.853, 7.606, 6.342], [4.667, 9.713, 6.4], [4.007, 0.773, 11.983], [4.712, 7.937, 12.875], [0.328, 5.971, 12.505], [6.473, 4.629, 8.966], [0.854, 7.152, 8.972], [9.201, 6.117, 15.319], [7.365, 2.613, 7.646], [5.37, 0.23, 12.678], [4.688, 10.034, 7.988], [3.709, 8.692, 10.393], [2.458, 8.243, 17.361], [2.185, 7.647, 12.498], [3.766, 4.144, 16.742], [10.065, 7.369, 7.969], [2.804, 2.816, 5.368], [7.881, 3.848, 8.564], [4.31, 0.707, 10.373], [8.863, 1.373, 11.938], [1.689, 9.894, 7.379], [1.978, 3.761, 7.645], [6.013, 4.824, 11.629], [6.931, 6.821, 10.222], [3.549, 8.567, 6.099], [7.71, 10.076, 8.036], [3.489, 8.524, 12.03], [1.885, 6.046, 12.828], [2.926, 2.761, 8.514], [8.186, 3.61, 5.35], [1.425, 3.113, 6.26], [6.147, 9.318, 10.221], [6.415, 0.74, 13.791], [0.051, 2.83, 15.44], [7.276, 8.314, 10.829], [8.126, 7.308, 15.656], [5.957, 4.783, 15.32], [5.105, 5.096, 16.674], [9.304, 6.249, 5.606], [7.235, 2.443, 6.024], [7.643, 9.903, 6.425], [7.726, 0.898, 5.734], [8.74, 3.687, 9.886], [1.465, 5.692, 9.594], [0.268, 4.088, 5.689], [0.856, 7.983, 5.791], [8.28, 4.86, 25.598], [8.964, 8.376, 21.608], [1.736, 3.107, 25.222], [0.72, 4.604, 18.04], [8.278, 1.361, 25.593], [0.265, 10.108, 23.836], [9.651, 8.358, 24.123], [4.15, 1.34, 22.018], [9.704, 8.43, 18.284], [0.263, 3.11, 23.835], [10.03, 3.086, 17.283], [6.427, 9.894, 20.23], [1.654, 2.996, 19.876], [2.988, 10.115, 23.639], [3.968, 8.358, 21.945], [1.737, 10.108, 25.224], [1.737, 6.607, 25.218], [6.988, 6.608, 25.226], [0.508, 1.482, 18.065], [2.886, 3.067, 21.52], [4.403, 8.36, 24.12], [2.562, 9.97, 21.564], [3.031, 8.36, 25.59], [8.002, 10.322, 21.37], [8.046, 6.381, 21.49], [1.034, 9.959, 19.967], [6.984, 3.108, 25.222], [1.702, 4.82, 21.642], [8.317, 3.103, 21.544], [0.426, 4.796, 20.063], [0.588, 1.359, 25.65], [1.319, 6.671, 19.867], [3.031, 4.858, 25.588], [9.651, 1.358, 24.122], [0.256, 1.346, 20.136], [5.84, 8.362, 25.65], [5.513, 3.107, 23.832], [3.635, 10.349, 19.867], [9.492, 3.172, 19.848], [6.393, 8.567, 17.457], [5.23, 1.07, 20.281], [2.99, 6.61, 23.634], [5.916, 5.0, 18.114], [5.515, 6.61, 23.836], [4.398, 1.358, 24.122], [0.59, 4.861, 25.648], [9.305, 6.275, 19.937], [8.239, 10.109, 23.639], [6.986, 10.108, 25.222], [9.649, 4.859, 24.123], [8.281, 8.358, 25.596], [5.316, 5.032, 20.14], [0.59, 8.356, 25.649], [2.748, 6.674, 21.519], [0.019, 8.192, 20.106], [5.377, 1.192, 18.265], [1.402, 8.271, 21.802], [9.452, 1.366, 21.971], [6.599, 6.784, 20.184], [8.238, 6.608, 23.64], [0.265, 6.608, 23.828], [5.839, 4.858, 25.647], [6.923, 1.657, 21.34], [4.409, 3.099, 20.038], [4.402, 4.858, 24.118], [5.837, 1.358, 25.649], [2.984, 3.104, 23.635], [3.03, 1.36, 25.598], [4.217, 4.915, 21.963], [8.235, 3.112, 23.638], [1.631, 1.326, 21.7], [5.517, 10.109, 23.83], [6.019, 2.282, 14.103], [8.92, 2.905, 12.489], [4.423, 8.362, 18.625], [4.328, 5.965, 9.82], [4.565, 4.115, 13.345], [0.477, 9.825, 14.491], [6.954, 4.569, 21.313], [8.018, 3.274, 14.828], [8.969, 0.246, 19.729], [8.844, 5.094, 11.622], [0.819, 9.639, 16.746], [6.478, 10.29, 15.1], [2.077, 6.062, 16.554], [3.89, 6.386, 19.808], [9.454, 4.836, 21.997], [1.312, 1.332, 13.994], [8.26, 2.196, 16.953], [3.112, 2.117, 17.752], [10.316, 8.725, 12.314], [4.583, 6.642, 16.506], [6.108, 7.976, 14.756], [7.898, 6.818, 18.002], [2.811, 5.166, 11.765], [8.652, 5.362, 13.989], [3.428, 2.122, 12.621], [7.35, 0.179, 17.685], [2.39, 0.89, 16.072], [8.93, 4.978, 16.53], [10.294, 0.63, 12.087], [0.174, 6.744, 15.433]]}, "structure_after_r2SCAN": {"cell_angstrom": [10.5, 10.5, 31.0], "elements": "O O O Si O O Si Si O O O O O O Si O O Si Si O O O Si O O Si Si Si Si O O O Si Si O O O O O O O O O Si O Si O O O O O O Si Si Si O Si O Si O Si O O Si O Si Si O O O O O O O Hf O O O Hf O O O Hf O O O O Hf Hf Hf O Hf Hf Hf O Hf Hf O Hf O Hf Hf O O O Hf Hf O O O O O Hf O O O Hf O O O Hf Hf O Hf O Hf Hf O O O O O O O O O Hf O O O O O O O O O Pr O Pr O O Pr O Pr Pr O Pr O O Pr O Pr Pr O Pr Pr O O O Pr O O O O", "tags": "001010111011001110000110000011110101011110001100110011000111111100001100212122211211121222112121112111212212211112122212222121111112221122221212111111111111111111111111111111", "positions_angstrom": [[1.993, 1.491, 8.944], [4.124, 2.274, 7.547], [2.618, 5.568, 14.043], [9.264, 4.665, 6.023], [8.62, 9.051, 10.195], [5.684, 2.677, 5.516], [4.656, 9.825, 9.603], [2.969, 5.246, 10.017], [8.149, 1.073, 10.344], [8.797, 4.752, 7.577], [7.656, 8.284, 12.384], [0.554, 8.001, 10.264], [2.145, 7.383, 8.007], [10.11, 0.345, 8.699], [5.897, 5.6, 10.148], [7.87, 1.018, 13.016], [3.324, 3.671, 9.776], [0.971, 0.713, 7.937], [4.201, 2.12, 5.941], [4.209, 0.537, 5.579], [8.827, 8.846, 6.032], [2.917, 10.185, 12.319], [8.661, 10.434, 9.29], [0.707, 1.694, 6.654], [6.186, 9.282, 6.012], [2.077, 8.446, 6.774], [9.853, 7.606, 6.342], [4.667, 9.713, 6.4], [3.976, 0.877, 11.87], [4.667, 8.04, 12.711], [0.405, 5.95, 12.312], [6.542, 4.688, 8.984], [0.854, 7.152, 8.972], [9.301, 6.231, 14.927], [7.365, 2.613, 7.646], [5.356, 0.376, 12.545], [4.688, 10.034, 7.988], [3.603, 8.769, 10.308], [2.532, 8.362, 17.046], [2.12, 7.777, 12.488], [3.849, 4.231, 16.26], [10.065, 7.369, 7.969], [2.804, 2.816, 5.368], [7.881, 3.848, 8.564], [4.289, 0.781, 10.274], [8.861, 1.503, 11.763], [1.689, 9.894, 7.379], [1.978, 3.761, 7.645], [5.991, 4.878, 11.593], [6.985, 6.866, 10.26], [3.549, 8.567, 6.099], [7.71, 10.076, 8.036], [3.409, 8.63, 11.946], [1.919, 6.148, 12.706], [2.926, 2.761, 8.514], [8.186, 3.61, 5.35], [1.425, 3.113, 6.26], [6.081, 9.333, 10.2], [6.372, 0.91, 13.658], [0.043, 2.946, 14.962], [7.231, 8.397, 10.827], [8.274, 7.45, 15.265], [6.049, 5.053, 14.921], [5.16, 5.217, 16.269], [9.304, 6.249, 5.606], [7.235, 2.443, 6.024], [7.643, 9.903, 6.425], [7.726, 0.898, 5.734], [8.816, 3.575, 9.795], [1.475, 5.675, 9.528], [0.268, 4.088, 5.689], [0.856, 7.983, 5.791], [8.244, 4.888, 25.026], [8.936, 8.418, 21.065], [1.7, 3.136, 24.65], [0.803, 4.625, 17.557], [8.242, 1.389, 25.021], [0.229, 10.137, 23.264], [9.615, 8.386, 23.551], [4.126, 1.376, 21.464], [9.71, 8.487, 17.791], [0.227, 3.138, 23.262], [10.034, 3.158, 16.788], [6.38, 9.935, 19.672], [1.637, 3.017, 19.364], [2.952, 10.144, 23.066], [3.961, 8.388, 21.343], [1.701, 10.137, 24.652], [1.701, 6.635, 24.646], [6.952, 6.636, 24.654], [0.52, 1.525, 17.554], [2.869, 3.101, 20.967], [4.367, 8.388, 23.548], [2.53, 10.013, 20.992], [2.995, 8.388, 25.018], [7.968, 10.363, 20.788], [8.012, 6.421, 20.936], [0.994, 9.996, 19.452], [6.948, 3.136, 24.65], [1.684, 4.853, 21.114], [8.292, 3.138, 20.972], [0.411, 4.825, 19.535], [0.552, 1.387, 25.078], [1.294, 6.684, 19.321], [2.995, 4.886, 25.016], [9.615, 1.387, 23.55], [0.241, 1.382, 19.602], [5.804, 8.39, 25.078], [5.477, 3.135, 23.26], [3.6, 10.424, 19.312], [9.473, 3.21, 19.295], [6.454, 8.606, 17.0], [5.203, 1.127, 19.72], [2.954, 6.638, 23.062], [6.017, 5.015, 17.664], [5.48, 6.638, 23.264], [4.362, 1.386, 23.55], [0.554, 4.889, 25.076], [9.281, 6.302, 19.408], [8.203, 10.137, 23.067], [6.95, 10.137, 24.65], [9.613, 4.887, 23.551], [8.245, 8.387, 25.024], [5.305, 5.066, 19.614], [0.554, 8.384, 25.077], [2.719, 6.698, 20.947], [-0.0, 8.209, 19.578], [5.349, 1.294, 17.738], [1.391, 8.295, 21.257], [9.421, 1.401, 21.411], [6.54, 6.865, 19.691], [8.202, 6.637, 23.068], [0.229, 6.636, 23.256], [5.803, 4.886, 25.075], [6.901, 1.702, 20.761], [4.385, 3.15, 19.5], [4.366, 4.886, 23.546], [5.801, 1.386, 25.077], [2.948, 3.132, 23.063], [2.994, 1.388, 25.026], [4.195, 4.949, 21.422], [8.199, 3.14, 23.066], [1.603, 1.356, 21.18], [5.481, 10.138, 23.258], [5.915, 2.407, 14.06], [9.103, 3.031, 12.279], [4.539, 8.408, 18.25], [4.381, 6.018, 9.673], [4.487, 4.193, 13.219], [0.375, 9.915, 14.238], [6.944, 4.608, 20.758], [7.997, 3.451, 14.412], [8.935, 0.297, 19.167], [9.017, 5.191, 11.322], [0.904, 9.778, 16.416], [6.497, 10.379, 14.89], [2.138, 6.201, 16.298], [3.849, 6.37, 19.244], [9.432, 4.857, 21.445], [1.252, 1.435, 13.618], [8.268, 2.303, 16.472], [3.133, 2.247, 17.251], [10.223, 8.771, 12.31], [4.609, 6.748, 16.233], [6.169, 8.054, 14.467], [7.912, 6.881, 17.508], [2.919, 5.353, 11.647], [8.682, 5.524, 13.61], [3.35, 2.224, 12.466], [7.329, 0.272, 17.164], [2.428, 0.981, 15.6], [8.987, 5.086, 16.128], [10.221, 0.637, 11.87], [0.288, 6.82, 15.025]]}, "notes_on_the_results": {"known_limit": "Where our DFT code holds a lanthanide's 4f shell in the core, it uses pslibrary's PAW files with an added f projector. That projector was set by agreement with VASP, so a repeat in VASP isn't wholly independent. "}, "run_times": ["melt and quench of 2 cells with the learned potential PET-MAD, 64 runs (174 atoms): 2,315 to 6,805 s each on 4 vCPUs (AMD EPYC, Intel Xeon).", "r²SCAN relaxation in our DFT code, 128 runs (174 atoms): 188 to 1,014 s each on 16 vCPUs (AMD EPYC, Intel Xeon).", "HSE06 single point in our DFT code, 4 runs (174 atoms): 614 to 946 s each on 16 vCPUs (AMD EPYC, Intel Xeon)."]}